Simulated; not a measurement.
{"formula": "Fr2NiO2", "space_group": "I4/mmm", "property": "refractive index and optical absorption", "method": {"name": "r²SCAN+U+rVV10 by independent particles, moved to HSE06's gap, without excitons, local fields, phonons or spin–orbit coupling", "program": "dft", "known_error": "We have no test on magnets, and in our tests on 54 other crystals with direct gaps over 1.2 eV, it missed the refractive index measured below the gap by 3% on average."}, "notes": ["In a magnet one shift for all transitions is crude, and those within an ion's own shell, which colour many such crystals, are missing.", "Spin–orbit coupling, which is left out, narrows the band gap by an estimated 0.07 eV, and may move the onsets by as much.", "The onsets share the error of HSE06's gap. In our tests on 44 magnetic insulators of 3d metals, HSE06 missed the measured gap, mostly an edge of absorption, by 0.7 eV on average, and was usually too wide.", "The remaining notes are on the crystal's structure and ground state.", "Nearly all the compounds of Fr from which the hull is built are copies of like elements' compounds, so a missing competing phase is likelier than usual.", "In our tests on oxides, the gap in r²SCAN with a U missed measured ones by 0.5 eV on average, and was about as often too wide as too narrow.", "r²SCAN+U+rVV10 can choose the wrong magnetic order, or give one to a crystal that really has none."], "caution": "Some of these results are doubtful; see the notes after them.", "values": {"refractive_index_at_long_wavelengths": 1.83, "electronic_permittivity": 3.34, "refractive_index_at_589_nm": 1.87, "refractive_index_at_589_nm_by_polarisation": {"across c": 1.79, "along c": 2.04}, "birefringence_at_long_wavelengths": 0.21, "birefringence_at_589_nm": 0.249, "abbe_number": 24, "onset_of_direct_absorption_at_1_per_μm_eV": 4.25, "onset_above_band_gap_eV": 0.07, "onset_of_direct_absorption_at_10_per_μm_eV": 4.31, "direct_absorption_at_589_nm_per_μm": 0, "efficiency_of_an_ideal_solar_cell_0.5_μm_thick_by_direct_absorption_percent": 0.0}, "structure": {"cell": {"a": 4.432, "c": 13.763}, "sites": [["Fr", "4e", 0, 0, 0.3482], ["Ni", "2a", 0, 0, 0], ["O", "4e", 0, 0, 0.123]], "relaxed_in": "r²SCAN+U+rVV10 (U = 2.4 eV on Ni)", "starting_structure": "a guess, made by putting other elements into another crystal's structure, with its cell estimated from like compounds, by learned potentials and a fit to DFT's volumes"}, "ground_state": {"method": "r²SCAN+U+rVV10", "program": "dft", "energy_above_hull_meV_per_atom": 0, "magnetic_order": "antiferromagnetic"}, "notes_on_the_results": {"notes": ["Every transition is moved up by 1.48 eV, which makes the least direct gap 4.25 eV, as in HSE06. The band gap in HSE06 is 4.18 eV, and without phonons nothing is absorbed between the two.", "The transition across r²SCAN+U+rVV10's least direct gap is forbidden or nearly so: its Kane energy 2|p|²/m is under 0.01 eV. The first transition at that point whose mean Kane energy is 1 eV or more lies 1.24 eV higher. But absorption is strong just above that gap, so the transition across the least direct gap doesn't describe the edge.", "The polarisations' onsets lie close together: their spread, from where one reaches 1 per μm to where all do, is 0.05 eV.", "Up to 11 eV, the mean ε₂, smoothed by 0.1 eV, has peaks of 0.83 at 4.4 eV, 6.5 at 4.9 eV, 3.0 at 6.8 eV and 2.4 at 9.4 eV.", "The order of its spins splits polarisations that the given structure makes alike, so the spread of the onsets is unsure, and the birefringence may owe something to that order."]}, "run_times": {"this_property": ["HSE06 single point with band energies (10 atoms, 30 k-points, bands at 5 k-points, spin-polarised): 17 s on 32 vCPUs (AMD EPYC).", "r²SCAN+U+rVV10 single point with independent-particle optics, 2 runs (10 atoms, 144 k-points, spin-polarised): 83 s (1 k-point for the optics, 32 empty bands) and 11 min (59 empty bands, k·p interpolation between the k-points) on 16 vCPUs (Intel Xeon).", "Together these used 3.3 vCPU-hours."]}}